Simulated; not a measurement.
{"formula": "Rb2Bi2NpS6", "space_group": "C2/m", "property": "Bader charges", "method": {"name": "r²SCAN+rVV10, with Bader's analysis of the density", "program": "our DFT code", "known_error": "In our tests on over 100 crystals, our DFT code's and VASP's mean charges of an element differed by 0.01 e in the median, and by about 0.3 e at most, in perchlorates, where our DFT code's match a calculation with all the electrons."}, "notes": ["A Bader charge is not an oxidation state: in a salt it's usually smaller, and in an alloy it also counts how the atoms share the space.", "Our own script averages the atoms' charges, and gives any maximum of the density on a bond between two like atoms of a non-metal or metalloid to those atoms.", "The values leave out spin–orbit coupling.", "The remaining notes are on the crystal's structure and ground state.", "A partly filled 5f shell has several states in r²SCAN, and a calculation can end in one that is up to 0.1 eV per atom above the lowest, with another gap and another ranking of the magnetic orders.", "The ground state's moments on neptunium are the spins alone, without the orbital moments that spin–orbit coupling brings. The real moments on neptunium, and their order, may be quite different, or they may vanish.", "r²SCAN puts the filled 5f levels of neptunium too high and the empty ones too low, so the real gap may be much wider than r²SCAN's.", "With spin–orbit coupling a gap in r²SCAN+rVV10 is usually too narrow, so it needn't be nearer the real one than the gap without.", "r²SCAN+rVV10 can choose the wrong magnetic order, or give one to a crystal that really has none."], "values": {"mean_charges_e": {"Rb": 0.82, "Bi": 1.38, "Np": 2.04, "S": -1.07}, "mean_basin_volumes_Å3": {"Rb": 28.7, "Bi": 22.1, "Np": 19.3, "S": 32.8}}, "structure": {"cell": {"a": 7.05, "b": 12.177, "c": 8.133, "beta": 107.47}, "sites": [["Rb", "4g", 0, 0.1713, 0], ["Bi", "4h", 0, 0.3326, 0.5], ["Np", "2c", 0, 0, 0.5], ["S", "4i", 0.2505, 0, 0.3059], ["S", "8j", 0.2274, 0.1611, 0.6943]], "relaxed_in": "r²SCAN+rVV10", "starting_structure": "a calculated one from the Alexandria database"}, "ground_state": {"method": "r²SCAN+rVV10", "program": "our DFT code", "energy_above_hull_meV_per_atom": 0, "magnetic_order": "antiferromagnetic"}, "notes_on_the_results": {"notes": ["The basins leave out 5% of the cell, where the density is under 0.001 electrons per bohr³."]}, "run_times": {"this_property": ["Our DFT code, r²SCAN+rVV10 single point with Bader charges (22 atoms, 72 k-points, spin-polarised): 9.3 min on 16 vCPUs (Intel Xeon)."]}}